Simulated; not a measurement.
{"formula": "VCoRuZn", "space_group": "F-43m", "property": "magnetic ground state among collinear orders", "method": {"name": "r²SCAN", "program": "dft", "known_error": "On metals of V to Ni other than oxides and halides in our tests, it told rightly whether a magnet has a net moment or is an antiferromagnet in 82 of 96, made strong magnets' net moments 14% too large on average, and gave moments to 13 of 22 that have no magnetic order. Its competing phases and elements may have used any of our builds. Put on one zero, their energies agreed within 0.13 meV per atom in nine of ten, but about one magnetic run in fifty ended in another state."}, "notes": ["The moments are spins alone, and a site's is that within a sphere whose radius is about 0.4 of its atom's shortest bond.", "r²SCAN puts the magnetic metals Cr, Fe and Co too low in energy beside many of their compounds, so one that has been made can seem unstable, most of all where that element is among its competing phases.", "Plain r²SCAN's moments in the antiferromagnetic metals that we tested were about right where the measured ones are large, but 1 to 2 μB too high where those are about 2 μB or less. Plain r²SCAN also gives moments, small or large, to many metals that have no magnetic order."], "caution": "Some of these results are doubtful; see the notes after them.", "values": {"magnetic_order": "antiferromagnetic", "kind_of_order_is_decided_in_this_method": true, "net_moment_μB_per_formula_unit": 0.0, "site_moments_μB": {"Co": [0.9, -0.9], "Ru": [0.12, -0.12]}, "list_of_orders": [{"order": "the ground state's order (spins opposed in 2/3 of the Co–Co pairs at 4.12 Å)", "energy_meV_per_magnetic_atom": -12.1}, {"order": "spins opposed in half of the Co–Co pairs at 4.12 Å", "energy_meV_per_magnetic_atom": -7.7}, {"order": "parallel spins on Co (0.3 μB on Co)", "energy_meV_per_magnetic_atom": 0}, {"order": "no moments", "energy_meV_per_magnetic_atom": 0.6}]}, "structure": {"cell": {"a": 5.833}, "sites": [["V", "4a", 0, 0, 0], ["Co", "4c", 0.25, 0.25, 0.25], ["Ru", "4d", 0.75, 0.75, 0.75], ["Zn", "4b", 0.5, 0.5, 0.5]], "relaxed_in": "r²SCAN", "starting_structure": "a calculated one from the Open Quantum Materials Database"}, "ground_state": {"method": "r²SCAN", "program": "dft", "energy_above_hull_meV_per_atom": 38}, "notes_on_the_results": {"notes": ["By their coarse meshes of k-points, the list's energies can be several meV off.", "Spins are opposed in 2/3 of the Co–Co pairs at 4.12 Å and in none at 5.83 Å. The spins form alternating (100) layers, 2.9 Å apart.", "This is the lowest state found from five collinear starts. The list's distances and energies, per Co, are from rougher runs with fewer k-points, on the structure relaxed from parallel spins. With the two compared states relaxed and with the full k-points, this state lies 13.0 meV per Co below the state whose large Co spins are parallel."]}}